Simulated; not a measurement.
{"formula": "V3B2", "space_group": "P4/mbm", "property": "dilute substitutional solute", "of": {"solute": "Cu"}, "method": {"name": "r²SCAN supercell, relaxed in a fixed cell and corrected for its strain", "program": "dft", "known_error": "In pure non-magnetic metals, plain r²SCAN missed 22 measured heats of solution by 0.13 eV on average and up to 0.5, 32 changes of volume by 0.6 Å³ and up to 3.8, with transition metals' the worst, and 18 bindings with a vacancy by 0.07 eV and up to 0.2, and all three heats at saturation were 0.3 to 0.7 eV too high; no compound was checked."}, "notes": ["One atom of Cu took the place of one of V or B in a supercell of 80 atoms that repeats every 10.1 Å, and the atoms were relaxed in the fixed cell. Each of three unlike sites was calculated.", "An element's sites are numbered in the order in which the structure lists them."], "structure": {"cell": {"a": 5.701, "c": 3.007}, "sites": [["V", "2a", 0, 0, 0], ["V", "4h", 0.1783, 0.6783, 0.5], ["B", "4g", 0.3892, 0.8892, 0]], "relaxed_in": "r²SCAN", "starting_structure": "a measured one from the Crystallography Open Database"}, "values": {"replaces": "V", "site": ["V", "2a", 0, 0, 0], "heat_of_solution_from_its_element_eV": 1.2, "chemical_potential_of_the_replaced_atom_for_that_heat_from_its_element_eV": -0.31, "heat_of_solution_at_saturation_eV": 1.2, "change_of_volume_Å3_per_solute_atom": -1.3}, "ground_state": {"method": "r²SCAN", "program": "dft", "energy_above_hull_meV_per_atom": 0, "magnetic_order": "none"}, "notes_on_the_results": {"notes": ["Its heat of solution on V1 is 1.20 eV, counted from fcc Cu (space group Fm-3m). That is for the growth of the host that favours the solute most, with a chemical potential, counted from the element at 0 K, of −0.31 eV for V, in equilibrium with solid VB from the Materials Project. The heat would be 1.97 eV on B and 3.23 eV on V2, in the growth that favours each. So those differences needn't be site preferences. The Cu prefers the site of V1 to that of B by 1.23 eV where the host is grown poorest in V, and the site of V1 to that of B by 0.46 eV where it is poorest in B. None of the compounds of Cu that were calculated would form first in that growth, so the heat at saturation is the same. The higher the heat at saturation, the less dissolves.", "With the Cu on V1, relaxing moves the nearest atoms: 4 B by 0.01 Å outwards; 8 V by 0.02 Å outwards. The Cu stays on the site, and as nearest neighbours has 4 B at 2.32 Å and 8 V at 2.60 Å. By the cell's stress and the host's bulk modulus, each atom of Cu would shrink the crystal by 1.3 Å³, or 13% of a mean atom's volume. The Cu has next to no moment.", "On B the Cu would change the volume by +8.4 Å³, and has 1 B at 1.96 Å and 2 V at 2.34 Å. On V2 it would change the volume by +0.3 Å³, and has 6 B at 2.25 to 2.36 Å and 4 V at 2.60 Å.", "No site between the atoms was calculated. Each cell was relaxed again after the Cu had been pushed 0.3 Å off its place, so that no symmetry could hold it. That gained no more than 0.02 eV. A lower form may still have been missed. Zero-point motion and the entropy of vibrations are left out."]}, "run_times": {"this_property": ["Choice of a supercell: 3 s on 16 vCPUs (AMD EPYC).", "r²SCAN single point, 3 runs (10 atoms, 1,536 k-points): 16 to 19 s each on 4 vCPUs (AMD EPYC), summing to 54 s.", "r²SCAN single point, 6 runs (80 atoms): from 29 s (3×3×3 k-mesh, spin-polarised) to 2.4 min (192 k-points) on 16 vCPUs (AMD EPYC), summing to 8.2 min.", "r²SCAN relaxation in a fixed cell, 9 runs (80 atoms, 3×3×3 k-mesh): from 20 s (4 steps) to 99 s (6 steps) on 16 vCPUs (AMD EPYC), summing to 8.4 min.", "Together these used 4.5 vCPU-hours.", "Its runs, timed or not, include those on the perfect crystal, but not any shared ones behind its elements' energies and its competing phases."]}}